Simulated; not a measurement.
{"formula": "Fe2P2O7", "space_group": "P-1", "property": "a calculation that gave no result", "of": {"calculation": "a core-hole calculation", "settings": {"element": "Fe"}}, "method": {"name": "a core-hole calculation in r²SCAN, for the crystal as relaxed in r²SCAN+U (U = 2.5 eV on Fe)", "program": "VASP 6.6.1"}, "notes": ["The remaining notes are on the crystal's structure and ground state.", "In our tests on oxides, the gap in r²SCAN with a U missed measured ones by 0.5 eV on average, and was about as often too wide as too narrow.", "r²SCAN+U can choose the wrong magnetic order, or give one to a crystal that really has none."], "structure": {"cell": {"a": 4.503, "b": 5.253, "c": 5.525, "alpha": 103.7, "beta": 97.93, "gamma": 99.09}, "sites": [["Fe", "2i", 0.4826, 0.318, 0.6991], ["P", "2i", 0.0914, 0.784, 0.7868], ["O", "1a", 0, 0, 0], ["O", "2i", 0.2126, 0.3812, 0.3698], ["O", "2i", 0.2757, 0.9351, 0.6355], ["O", "2i", 0.2786, 0.6223, 0.9195]], "relaxed_in": "r²SCAN+U (U = 2.5 eV on Fe)", "starting_structure": "a measured one from the Crystallography Open Database"}, "ground_state": {"method": "r²SCAN+U", "program": "our DFT code", "energy_above_hull_meV_per_atom": 0, "magnetic_order": "antiferromagnetic"}, "notes_on_the_results": {"notes": ["The electrons did not reach self-consistency."]}, "run_times": {"this_calculation": ["VASP, r²SCAN ground state with its core levels (22 atoms, 180 k-points, spin-polarised): 27 min on 16 vCPUs (AMD EPYC).", "VASP, r²SCAN ΔSCF core-level binding energy from a ground state and a core-hole run, with its SCF unconverged (88 atoms, 12 k-points, spin-polarised): 7.1 h on 16 vCPUs (Intel Xeon).", "Together these used 121 vCPU-hours."]}}